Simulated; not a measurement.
{"formula": "La3Pt2Sn4", "space_group": "C2/m", "property": "Bader charges", "method": {"name": "r²SCAN, with Bader's analysis of the density", "program": "our DFT code", "known_error": "In our tests on over 100 crystals, our DFT code's and VASP's mean charges of an element differed by 0.01 e in the median, and by about 0.3 e at most, in perchlorates, where our DFT code's match a calculation with all the electrons."}, "notes": ["Sites are numbered by element in the order of the structure's list, and are given only where an element's atoms differ by 0.05 e or more.", "A Bader charge is not an oxidation state: in a salt it's usually smaller, and in an alloy it also counts how the atoms share the space.", "Our own script averages the atoms' charges, and gives any maximum of the density on a bond between two like atoms of a non-metal or metalloid to those atoms.", "Electrons between the atoms, as in an electride, count as an atom's unless the density has a maximum there.", "The values leave out spin–orbit coupling."], "values": {"mean_charges_e": {"La": 1.49, "Pt": -1.43, "Sn": -0.41}, "charges_of_unlike_sites_e": {"Sn1": -0.12, "Sn2": -0.7}, "mean_basin_volumes_Å3": {"La": 23.8, "Pt": 27.9, "Sn": 27.9}}, "structure": {"cell": {"a": 11.313, "b": 4.825, "c": 9.134, "beta": 106.92}, "sites": [["La", "2a", 0, 0, 0], ["La", "4i", 0.3691, 0, 0.314], ["Pt", "4i", 0.3461, 0, 0.6704], ["Sn", "4i", 0.1073, 0, 0.4232], ["Sn", "4i", 0.2857, 0, 0.9293]], "relaxed_in": "r²SCAN", "starting_structure": "a calculated one from the Alexandria database"}, "ground_state": {"method": "r²SCAN", "program": "our DFT code", "energy_above_hull_meV_per_atom": 52, "magnetic_order": "none"}, "run_times": {"this_property": ["Our DFT code, r²SCAN single point with Bader charges (9 atoms, 400 k-points): 14 s on 16 vCPUs (Intel Xeon)."]}}